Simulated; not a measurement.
{"material": "amorphous Ti₀.₆B₀.₄O₁.₈ on GaN", "family": "amorphous insulators on GaN and silicon carbide", "design": {"channel": "GaN", "host": "Ti", "guest": "B", "share": 0.4, "nitrogen": 0}, "what": "one periodic stack of amorphous Ti₀.₆B₀.₄O₁.₈ and GaN(0001), with two interfaces", "formula": "Ga120Ti24B16H18N120O81", "method": "Quenched from the melt with the learned potential PET-MAD, and partly relaxed in r²SCAN with the channel's inner planes held. The barriers use this stack's line-up, HSE06 edges for the channel, and dielectric-dependent PBE0 edges for the vibrating glass. The channel is two mirrored halves, whose backs are capped with hydrogen and face each other across a gap.", "check_against_measurements": {"summary": "Barriers for holes were compared with 18 photoemission values from three groups, mostly of simple oxides on GaN. A change of insulator within one group's values was 0.63 eV off, against 1.03 eV for predicting no change, but among the metal oxides alone it was hardly better than predicting no change. Barriers for electrons failed the same check (1.6 eV off, no better than no change), and oxynitrides, the interface's own dipole and the other properties are unchecked.", "properties": {"barrier for holes": {"bar": "missed, with an error in a change of 0.63 eV, where 0.5 was allowed and predicting no change gives 1.03", "least_change_taken_as_resolved": "0.65 eV"}}, "failed": {"barrier for electrons": "an error in a change of 1.63 eV, against a bar of 0.50 and 1.60 for predicting no change"}}, "known_limit": "Against 12 measured cases on GaN and SiC, ten of this method's conduction edges were within about 0.8 eV, as often high as low. MgO's was about 3 eV too low, and that of an oxide of Al and Ti 1.5 eV too high. So a change in the barrier for electrons between insulators was no better than predicting none.", "caveats": ["By our own rule, a cell is partly crystallised if its cations' strongest Bragg peak is over half a perfect crystal's. Glassy ones have 0.15 to 0.4 of it, and some lie between.", "The hybrid's gaps of these glasses can miss those of real films by about 2 eV either way. Silica's is 9.9 eV against a measured 8.9 (Afanas'ev and Stesmans, 2000), and MgO's barriers on GaN are 2.3 eV for holes and 0.1 for electrons, against a measured 1.2 and 2.8 (Supardan and colleagues, 2019)."], "against_photoemission": "This very pair wasn't compared. In the check's TiO₂ on GaN, the insulator's conduction edge over the channel's valence edge is 0.53 eV above one group's measured value, and the barrier for holes is 0.34 eV above one group's measured value. This design may miss by another amount.", "quench_ps": 13.8, "partly_crystallised": false, "strongest_bragg_peak_of_the_cations": 0.26, "barriers_ev": {"electrons": 1.496, "holes": 0.988}, "r2scan_gap_at_one_k_point_ev": 2.41, "largest_force_left_ev_angstrom": 0.069, "structure_from_learned_potential": {"lattice_angstrom": [[9.567, 5.524, 0.0], [-9.567, 5.524, 0.0], [0.0, 0.0, 46.267]], "sites_fractional": [["Ga", 0.9979, 0.4995, 0.6076], ["Ga", 0.1612, 0.8284, 0.6078], ["Ga", 0.0002, 0.0006, 0.6051], ["Ga", 0.1585, 0.3303, 0.6066], ["Ga", 0.3425, 0.6738, 0.6081], ["Ga", 0.3291, 0.1608, 0.6068], ["Ga", 0.4952, 0.4943, 0.6055], ["Ga", 0.6709, 0.8312, 0.6035], ["Ga", 0.4945, 0.0001, 0.6033], ["Ga", 0.662, 0.3308, 0.6044], ["Ga", 0.8272, 0.6665, 0.6046], ["Ga", 0.8236, 0.1568, 0.6069], ["N", 0.1691, 0.6652, 0.5943], ["N", 0.3238, 0.9931, 0.5916], ["N", 0.1677, 0.1692, 0.5926], ["N", 0.3289, 0.5, 0.5941], ["N", 0.5046, 0.8362, 0.5918], ["N", 0.4936, 0.327, 0.5917], ["N", 0.6599, 0.6604, 0.5906], ["N", 0.8354, 0.9992, 0.5913], ["N", 0.6641, 0.1666, 0.5915], ["N", 0.8316, 0.5, 0.5933], ["N", 0.9967, 0.8303, 0.5922], ["N", 0.989, 0.3289, 0.593], ["Ga", 0.1674, 0.6669, 0.5512], ["Ga", 0.3313, 0.9991, 0.55], ["Ga", 0.1675, 0.1674, 0.5504], ["Ga", 0.3326, 0.5003, 0.551], ["Ga", 0.5003, 0.8332, 0.5498], ["Ga", 0.4986, 0.3321, 0.5499], ["Ga", 0.6658, 0.6656, 0.5492], ["Ga", 0.8341, 0.0006, 0.5497], ["Ga", 0.6672, 0.1668, 0.5497], ["Ga", 0.8337, 0.5, 0.5505], ["Ga", 0.0002, 0.8332, 0.5502], ["Ga", 0.998, 0.3326, 0.5508], ["N", 0.0, 0.5, 0.5365], ["N", 0.1667, 0.8333, 0.5365], ["N", 0.0, 0.0, 0.5365], ["N", 0.1667, 0.3333, 0.5365], ["N", 0.3333, 0.6667, 0.5365], ["N", 0.3333, 0.1667, 0.5365], ["N", 0.5, 0.5, 0.5365], ["N", 0.6667, 0.8333, 0.5365], ["N", 0.5, 0.0, 0.5365], ["N", 0.6667, 0.3333, 0.5365], ["N", 0.8333, 0.6667, 0.5365], ["N", 0.8333, 0.1667, 0.5365], ["Ga", 0.0, 0.5, 0.4942], ["Ga", 0.1667, 0.8333, 0.4942], ["Ga", 0.0, 0.0, 0.4942], ["Ga", 0.1667, 0.3333, 0.4942], ["Ga", 0.3333, 0.6667, 0.4942], ["Ga", 0.3333, 0.1667, 0.4942], ["Ga", 0.5, 0.5, 0.4942], ["Ga", 0.6667, 0.8333, 0.4942], ["Ga", 0.5, 0.0, 0.4942], ["Ga", 0.6667, 0.3333, 0.4942], ["Ga", 0.8333, 0.6667, 0.4942], ["Ga", 0.8333, 0.1667, 0.4942], ["N", 0.1667, 0.6667, 0.4803], ["N", 0.3333, 1.0, 0.4803], ["N", 0.1667, 0.1667, 0.4803], ["N", 0.3333, 0.5, 0.4803], ["N", 0.5, 0.8333, 0.4803], ["N", 0.5, 0.3333, 0.4803], ["N", 0.6667, 0.6667, 0.4803], ["N", 0.8333, 1.0, 0.4803], ["N", 0.6667, 0.1667, 0.4803], ["N", 0.8333, 0.5, 0.4803], ["N", 0.0, 0.8333, 0.4803], ["N", 1.0, 0.3333, 0.4803], ["Ga", 0.1667, 0.6667, 0.438], ["Ga", 0.3333, 1.0, 0.438], ["Ga", 0.1667, 0.1667, 0.438], ["Ga", 0.3333, 0.5, 0.438], ["Ga", 0.5, 0.8333, 0.438], ["Ga", 0.5, 0.3333, 0.438], ["Ga", 0.6667, 0.6667, 0.438], ["Ga", 0.8333, 1.0, 0.438], ["Ga", 0.6667, 0.1667, 0.438], ["Ga", 0.8333, 0.5, 0.438], ["Ga", 0.0, 0.8333, 0.438], ["Ga", 1.0, 0.3333, 0.438], ["N", 0.0, 0.5, 0.4242], ["N", 0.1667, 0.8333, 0.4242], ["N", 0.0, 0.0, 0.4242], ["N", 0.1667, 0.3333, 0.4242], ["N", 0.3333, 0.6667, 0.4242], ["N", 0.3333, 0.1667, 0.4242], ["N", 0.5, 0.5, 0.4242], ["N", 0.6667, 0.8333, 0.4242], ["N", 0.5, 0.0, 0.4242], ["N", 0.6667, 0.3333, 0.4242], ["N", 0.8333, 0.6667, 0.4242], ["N", 0.8333, 0.1667, 0.4242], ["Ga", 0.0, 0.5, 0.3819], ["Ga", 0.1667, 0.8333, 0.3819], ["Ga", 0.0, 0.0, 0.3819], ["Ga", 0.1667, 0.3333, 0.3819], ["Ga", 0.3333, 0.6667, 0.3819], ["Ga", 0.3333, 0.1667, 0.3819], ["Ga", 0.5, 0.5, 0.3819], ["Ga", 0.6667, 0.8333, 0.3819], ["Ga", 0.5, 0.0, 0.3819], ["Ga", 0.6667, 0.3333, 0.3819], ["Ga", 0.8333, 0.6667, 0.3819], ["Ga", 0.8333, 0.1667, 0.3819], ["N", 0.1667, 0.6667, 0.3681], ["N", 0.3333, 1.0, 0.3681], ["N", 0.1667, 0.1667, 0.3681], ["N", 0.3333, 0.5, 0.3681], ["N", 0.5, 0.8333, 0.3681], ["N", 0.5, 0.3333, 0.3681], ["N", 0.6667, 0.6667, 0.3681], ["N", 0.8333, 1.0, 0.3681], ["N", 0.6667, 0.1667, 0.3681], ["N", 0.8333, 0.5, 0.3681], ["N", 0.0, 0.8333, 0.3681], ["N", 1.0, 0.3333, 0.3681], ["H", 0.3333, 1.0, 0.346], ["H", 0.1667, 0.1667, 0.346], ["H", 0.3333, 0.5, 0.346], ["H", 0.5, 0.8333, 0.346], ["H", 0.6667, 0.6667, 0.346], ["H", 0.6667, 0.1667, 0.346], ["H", 0.8333, 0.5, 0.346], ["H", 0.0, 0.8333, 0.346], ["H", 1.0, 0.3333, 0.346], ["Ga", 0.9963, 0.4936, 0.9994], ["Ga", 0.1639, 0.8294, 0.9989], ["Ga", 0.0004, 0.0026, 0.9992], ["Ga", 0.1638, 0.3267, 0.9992], ["Ga", 0.3341, 0.6671, 0.9996], ["Ga", 0.3334, 0.1673, 0.0004], ["Ga", 0.5006, 0.504, 0.9998], ["Ga", 0.6682, 0.8303, 0.0011], ["Ga", 0.4993, 0.0015, 0.0026], ["Ga", 0.6649, 0.332, 0.0037], ["Ga", 0.8299, 0.6621, 0.0019], ["Ga", 0.8289, 0.1593, 0.9977], ["N", 0.1635, 0.6623, 0.0129], ["N", 0.3288, 0.9964, 0.0142], ["N", 0.1683, 0.1639, 0.0145], ["N", 0.3292, 0.4981, 0.0128], ["N", 0.5024, 0.8347, 0.014], ["N", 0.4992, 0.3369, 0.0145], ["N", 0.6668, 0.6661, 0.0155], ["N", 0.8326, 0.9978, 0.0139], ["N", 0.6677, 0.1654, 0.0147], ["N", 0.8332, 0.4968, 0.0154], ["N", 0.9988, 0.8325, 0.0123], ["N", 0.9953, 0.3263, 0.0126], ["Ga", 0.1661, 0.666, 0.0555], ["Ga", 0.3321, 0.9995, 0.0562], ["Ga", 0.167, 0.1664, 0.0561], ["Ga", 0.3325, 0.4994, 0.0554], ["Ga", 0.5006, 0.8333, 0.0563], ["Ga", 0.4994, 0.3342, 0.0565], ["Ga", 0.6665, 0.6665, 0.0568], ["Ga", 0.8336, 0.0001, 0.0558], ["Ga", 0.6679, 0.1663, 0.0566], ["Ga", 0.834, 0.4998, 0.0569], ["Ga", 0.0004, 0.8341, 0.0554], ["Ga", 0.9992, 0.3319, 0.0552], ["N", 0.0, 0.5, 0.07], ["N", 0.1667, 0.8333, 0.07], ["N", 0.0, 0.0, 0.07], ["N", 0.1667, 0.3333, 0.07], ["N", 0.3333, 0.6667, 0.07], ["N", 0.3333, 0.1667, 0.07], ["N", 0.5, 0.5, 0.07], ["N", 0.6667, 0.8333, 0.07], ["N", 0.5, 0.0, 0.07], ["N", 0.6667, 0.3333, 0.07], ["N", 0.8333, 0.6667, 0.07], ["N", 0.8333, 0.1667, 0.07], ["Ga", 0.0, 0.5, 0.1123], ["Ga", 0.1667, 0.8333, 0.1123], ["Ga", 0.0, 0.0, 0.1123], ["Ga", 0.1667, 0.3333, 0.1123], ["Ga", 0.3333, 0.6667, 0.1123], ["Ga", 0.3333, 0.1667, 0.1123], ["Ga", 0.5, 0.5, 0.1123], ["Ga", 0.6667, 0.8333, 0.1123], ["Ga", 0.5, 0.0, 0.1123], ["Ga", 0.6667, 0.3333, 0.1123], ["Ga", 0.8333, 0.6667, 0.1123], ["Ga", 0.8333, 0.1667, 0.1123], ["N", 0.1667, 0.6667, 0.1261], ["N", 0.3333, 1.0, 0.1261], ["N", 0.1667, 0.1667, 0.1261], ["N", 0.3333, 0.5, 0.1261], ["N", 0.5, 0.8333, 0.1261], ["N", 0.5, 0.3333, 0.1261], ["N", 0.6667, 0.6667, 0.1261], ["N", 0.8333, 1.0, 0.1261], ["N", 0.6667, 0.1667, 0.1261], ["N", 0.8333, 0.5, 0.1261], ["N", 0.0, 0.8333, 0.1261], ["N", 1.0, 0.3333, 0.1261], ["Ga", 0.1667, 0.6667, 0.1684], ["Ga", 0.3333, 1.0, 0.1684], ["Ga", 0.1667, 0.1667, 0.1684], ["Ga", 0.3333, 0.5, 0.1684], ["Ga", 0.5, 0.8333, 0.1684], ["Ga", 0.5, 0.3333, 0.1684], ["Ga", 0.6667, 0.6667, 0.1684], ["Ga", 0.8333, 1.0, 0.1684], ["Ga", 0.6667, 0.1667, 0.1684], ["Ga", 0.8333, 0.5, 0.1684], ["Ga", 0.0, 0.8333, 0.1684], ["Ga", 1.0, 0.3333, 0.1684], ["N", 0.0, 0.5, 0.1822], ["N", 0.1667, 0.8333, 0.1822], ["N", 0.0, 0.0, 0.1822], ["N", 0.1667, 0.3333, 0.1822], ["N", 0.3333, 0.6667, 0.1822], ["N", 0.3333, 0.1667, 0.1822], ["N", 0.5, 0.5, 0.1822], ["N", 0.6667, 0.8333, 0.1822], ["N", 0.5, 0.0, 0.1822], ["N", 0.6667, 0.3333, 0.1822], ["N", 0.8333, 0.6667, 0.1822], ["N", 0.8333, 0.1667, 0.1822], ["Ga", 0.0, 0.5, 0.2245], ["Ga", 0.1667, 0.8333, 0.2245], ["Ga", 0.0, 0.0, 0.2245], ["Ga", 0.1667, 0.3333, 0.2245], ["Ga", 0.3333, 0.6667, 0.2245], ["Ga", 0.3333, 0.1667, 0.2245], ["Ga", 0.5, 0.5, 0.2245], ["Ga", 0.6667, 0.8333, 0.2245], ["Ga", 0.5, 0.0, 0.2245], ["Ga", 0.6667, 0.3333, 0.2245], ["Ga", 0.8333, 0.6667, 0.2245], ["Ga", 0.8333, 0.1667, 0.2245], ["N", 0.1667, 0.6667, 0.2384], ["N", 0.3333, 1.0, 0.2384], ["N", 0.1667, 0.1667, 0.2384], ["N", 0.3333, 0.5, 0.2384], ["N", 0.5, 0.8333, 0.2384], ["N", 0.5, 0.3333, 0.2384], ["N", 0.6667, 0.6667, 0.2384], ["N", 0.8333, 1.0, 0.2384], ["N", 0.6667, 0.1667, 0.2384], ["N", 0.8333, 0.5, 0.2384], ["N", 0.0, 0.8333, 0.2384], ["N", 1.0, 0.3333, 0.2384], ["H", 0.3333, 1.0, 0.2604], ["H", 0.1667, 0.1667, 0.2604], ["H", 0.3333, 0.5, 0.2604], ["H", 0.5, 0.8333, 0.2604], ["H", 0.6667, 0.6667, 0.2604], ["H", 0.6667, 0.1667, 0.2604], ["H", 0.8333, 0.5, 0.2604], ["H", 0.0, 0.8333, 0.2604], ["H", 1.0, 0.3333, 0.2604], ["B", 0.086, 0.0623, 0.8995], ["Ti", 0.525, 0.7699, 0.8165], ["O", 0.8968, 0.5409, 0.7492], ["O", 0.2196, 0.0973, 0.6973], ["B", 0.0742, 0.5406, 0.819], ["Ti", 0.0739, 0.4168, 0.6693], ["O", 0.5187, 0.553, 0.9618], ["O", 0.3258, 0.4997, 0.7626], ["O", 0.7979, 0.6111, 0.9636], ["Ti", 0.4978, 0.1681, 0.6656], ["O", 0.0312, 0.0677, 0.7579], ["Ti", 0.6974, 0.5879, 0.8933], ["O", 0.4953, 0.7046, 0.7384], ["O", 0.0572, 0.9323, 0.9088], ["O", 0.9317, 0.1365, 0.8351], ["O", 0.2015, 0.2821, 0.7206], ["O", 0.7893, 0.09, 0.7389], ["O", 0.4927, 0.0451, 0.962], ["Ti", 0.7741, 0.0345, 0.8575], ["O", 0.5589, 0.914, 0.9217], ["B", 0.4029, 0.6411, 0.7606], ["O", 0.9321, 0.3032, 0.6929], ["O", 0.8709, 0.7342, 0.8841], ["O", 0.8044, 0.5235, 0.6925], ["O", 0.5979, 0.371, 0.7671], ["O", 0.2534, 0.551, 0.6782], ["O", 0.0597, 0.8402, 0.7639], ["O", 0.5085, 0.4752, 0.6442], ["O", 0.9898, 0.8197, 0.6894], ["Ti", 0.66, 0.7623, 0.7191], ["O", 0.1042, 0.3147, 0.6444], ["O", 0.0872, 0.6518, 0.8038], ["O", 0.6356, 0.3176, 0.6447], ["O", 0.1342, 0.273, 0.8018], ["B", 0.6084, 0.6695, 0.9479], ["O", 0.0052, 0.0355, 0.9603], ["O", 0.6635, 0.8597, 0.8429], ["O", 0.998, 0.0649, 0.7078], ["O", 0.6703, 0.5934, 0.7401], ["Ti", 0.3952, 0.8646, 0.94], ["O", 0.7681, 0.1191, 0.7889], ["O", 0.9517, 0.4689, 0.9604], ["B", 0.945, 0.0032, 0.7342], ["O", 0.0221, 0.0089, 0.6443], ["O", 0.7831, 0.1028, 0.9592], ["Ti", 0.9705, 0.6689, 0.7782], ["O", 0.2544, 0.8069, 0.9133], ["O", 0.7407, 0.4657, 0.9089], ["O", 0.6525, 0.8908, 0.6951], ["O", 0.4053, 0.5977, 0.8364], ["Ti", 0.3948, 0.9018, 0.7718], ["B", 0.2477, 0.7568, 0.7126], ["B", 0.1461, 0.7817, 0.9314], ["O", 0.56, 0.4851, 0.8677], ["O", 0.0986, 0.0896, 0.8709], ["B", 0.7088, 0.073, 0.7628], ["O", 0.9646, 0.4093, 0.8146], ["O", 0.0037, 0.516, 0.6482], ["O", 0.6006, 0.0977, 0.6873], ["O", 0.5041, 0.4392, 0.8069], ["Ti", 0.4582, 0.2497, 0.7923], ["O", 0.3502, 0.7892, 0.6915], ["O", 0.1296, 0.8164, 0.6478], ["Ti", 0.7353, 0.9705, 0.9327], ["O", 0.6847, 0.8111, 0.6434], ["O", 0.6639, 0.6636, 0.6838], ["Ti", 0.9554, 0.2566, 0.7976], ["O", 0.5271, 0.3189, 0.6919], ["O", 0.8253, 0.8763, 0.7363], ["O", 0.6565, 0.0985, 0.8478], ["O", 0.6117, 0.7115, 0.7927], ["O", 0.177, 0.5663, 0.8388], ["O", 0.283, 0.8114, 0.7393], ["Ti", 0.1523, 0.0197, 0.7779], ["B", 0.9782, 0.794, 0.9032], ["O", 0.1889, 0.8314, 0.959], ["Ti", 0.6047, 0.9505, 0.6623], ["B", 0.717, 0.7219, 0.6569], ["Ti", 0.9852, 0.6668, 0.6778], ["O", 0.2351, 0.3867, 0.853], ["O", 0.296, 0.218, 0.7716], ["B", 0.5044, 0.1788, 0.9598], ["O", 0.8096, 0.6317, 0.7964], ["O", 0.3321, 0.2299, 0.8334], ["B", 0.5673, 0.0724, 0.8248], ["O", 0.3283, 0.124, 0.6466], ["O", 0.1109, 0.6688, 0.7034], ["Ti", 0.7326, 0.4566, 0.7319], ["O", 0.1519, 0.2904, 0.9609], ["O", 0.3314, 0.0208, 0.7814], ["O", 0.3668, 0.7225, 0.9615], ["O", 0.3893, 0.1889, 0.9618], ["Ti", 0.1264, 0.1608, 0.8352], ["O", 0.484, 0.0093, 0.6428], ["O", 0.3884, 0.724, 0.7819], ["Ti", 0.1232, 0.9712, 0.6673], ["Ti", 0.4187, 0.4138, 0.8425], ["Ti", 0.1883, 0.3152, 0.7597], ["B", 0.0918, 0.1642, 0.9477], ["Ti", 0.7678, 0.1854, 0.7097], ["O", 0.6409, 0.2981, 0.9617], ["Ti", 0.642, 0.5679, 0.7805], ["O", 0.0105, 0.7105, 0.9208], ["O", 0.1139, 0.1667, 0.9183], ["O", 0.5486, 0.1767, 0.8139], ["Ti", 0.6267, 0.4672, 0.6696], ["O", 0.4926, 0.9349, 0.8134], ["O", 0.4075, 0.7357, 0.6464], ["B", 0.1449, 0.1537, 0.7086], ["O", 0.7541, 0.0769, 0.6431], ["O", 0.7141, 0.2845, 0.7295], ["O", 0.8114, 0.0255, 0.8964], ["O", 0.0925, 0.0075, 0.814], ["B", 0.2627, 0.5147, 0.8432], ["O", 0.6788, 0.8066, 0.9603], ["O", 0.5662, 0.0077, 0.7581], ["O", 0.7944, 0.6638, 0.6447], ["B", 0.3335, 0.6878, 0.6718], ["O", 0.0242, 0.3209, 0.7616], ["O", 0.6369, 0.6711, 0.919], ["Ti", 0.8053, 0.4747, 0.9457]]}, "structure_after_r2scan": {"lattice_angstrom": [[9.567, 5.524, 0.0], [-9.567, 5.524, 0.0], [0.0, 0.0, 46.267]], "sites_fractional": [["Ga", 0.0011, 0.5014, 0.608], ["Ga", 0.1639, 0.8301, 0.6078], ["Ga", 0.0026, 0.0022, 0.6053], ["Ga", 0.1625, 0.3317, 0.6062], ["Ga", 0.3415, 0.6717, 0.6075], ["Ga", 0.333, 0.1626, 0.607], ["Ga", 0.4986, 0.4963, 0.6061], ["Ga", 0.671, 0.832, 0.6039], ["Ga", 0.4971, 0.0001, 0.6041], ["Ga", 0.6657, 0.3329, 0.6047], ["Ga", 0.83, 0.6693, 0.605], ["Ga", 0.8271, 0.1594, 0.6067], ["N", 0.1702, 0.6665, 0.5939], ["N", 0.3274, 0.9946, 0.592], ["N", 0.1708, 0.1698, 0.5925], ["N", 0.3325, 0.5003, 0.5937], ["N", 0.5053, 0.8363, 0.5918], ["N", 0.4972, 0.3291, 0.5921], ["N", 0.6626, 0.6626, 0.5909], ["N", 0.8367, 0.9999, 0.5915], ["N", 0.6662, 0.1676, 0.5917], ["N", 0.8347, 0.5025, 0.5936], ["N", 0.9995, 0.8325, 0.5923], ["N", 0.9926, 0.3309, 0.5931], ["Ga", 0.1675, 0.6671, 0.5512], ["Ga", 0.3319, 0.9992, 0.5502], ["Ga", 0.1679, 0.1675, 0.5504], ["Ga", 0.3333, 0.5003, 0.551], ["Ga", 0.5005, 0.8335, 0.55], ["Ga", 0.499, 0.3324, 0.5502], ["Ga", 0.666, 0.6658, 0.5495], ["Ga", 0.8342, 0.0005, 0.5498], ["Ga", 0.6671, 0.1669, 0.55], ["Ga", 0.8341, 0.5005, 0.5507], ["Ga", 0.0005, 0.8335, 0.5503], ["Ga", 0.9984, 0.333, 0.5508], ["N", 0.0, 0.5, 0.5365], ["N", 0.1667, 0.8333, 0.5365], ["N", 0.0, 0.0, 0.5365], ["N", 0.1667, 0.3333, 0.5365], ["N", 0.3333, 0.6667, 0.5365], ["N", 0.3333, 0.1667, 0.5365], ["N", 0.5, 0.5, 0.5365], ["N", 0.6667, 0.8333, 0.5365], ["N", 0.5, 0.0, 0.5365], ["N", 0.6667, 0.3333, 0.5365], ["N", 0.8333, 0.6667, 0.5365], ["N", 0.8333, 0.1667, 0.5365], ["Ga", 0.0, 0.5, 0.4942], ["Ga", 0.1667, 0.8333, 0.4942], ["Ga", 0.0, 0.0, 0.4942], ["Ga", 0.1667, 0.3333, 0.4942], ["Ga", 0.3333, 0.6667, 0.4942], ["Ga", 0.3333, 0.1667, 0.4942], ["Ga", 0.5, 0.5, 0.4942], ["Ga", 0.6667, 0.8333, 0.4942], ["Ga", 0.5, 0.0, 0.4942], ["Ga", 0.6667, 0.3333, 0.4942], ["Ga", 0.8333, 0.6667, 0.4942], ["Ga", 0.8333, 0.1667, 0.4942], ["N", 0.1667, 0.6667, 0.4803], ["N", 0.3333, 1.0, 0.4803], ["N", 0.1667, 0.1667, 0.4803], ["N", 0.3333, 0.5, 0.4803], ["N", 0.5, 0.8333, 0.4803], ["N", 0.5, 0.3333, 0.4803], ["N", 0.6667, 0.6667, 0.4803], ["N", 0.8333, 1.0, 0.4803], ["N", 0.6667, 0.1667, 0.4803], ["N", 0.8333, 0.5, 0.4803], ["N", 0.0, 0.8333, 0.4803], ["N", 1.0, 0.3333, 0.4803], ["Ga", 0.1667, 0.6667, 0.438], ["Ga", 0.3333, 1.0, 0.438], ["Ga", 0.1667, 0.1667, 0.438], ["Ga", 0.3333, 0.5, 0.438], ["Ga", 0.5, 0.8333, 0.438], ["Ga", 0.5, 0.3333, 0.438], ["Ga", 0.6667, 0.6667, 0.438], ["Ga", 0.8333, 1.0, 0.438], ["Ga", 0.6667, 0.1667, 0.438], ["Ga", 0.8333, 0.5, 0.438], ["Ga", 0.0, 0.8333, 0.438], ["Ga", 1.0, 0.3333, 0.438], ["N", 0.0, 0.5, 0.4242], ["N", 0.1667, 0.8333, 0.4242], ["N", 0.0, 0.0, 0.4242], ["N", 0.1667, 0.3333, 0.4242], ["N", 0.3333, 0.6667, 0.4242], ["N", 0.3333, 0.1667, 0.4242], ["N", 0.5, 0.5, 0.4242], ["N", 0.6667, 0.8333, 0.4242], ["N", 0.5, 0.0, 0.4242], ["N", 0.6667, 0.3333, 0.4242], ["N", 0.8333, 0.6667, 0.4242], ["N", 0.8333, 0.1667, 0.4242], ["Ga", 0.0, 0.5, 0.3819], ["Ga", 0.1667, 0.8333, 0.3819], ["Ga", 0.0, 0.0, 0.3819], ["Ga", 0.1667, 0.3333, 0.3819], ["Ga", 0.3333, 0.6667, 0.3819], ["Ga", 0.3333, 0.1667, 0.3819], ["Ga", 0.5, 0.5, 0.3819], ["Ga", 0.6667, 0.8333, 0.3819], ["Ga", 0.5, 0.0, 0.3819], ["Ga", 0.6667, 0.3333, 0.3819], ["Ga", 0.8333, 0.6667, 0.3819], ["Ga", 0.8333, 0.1667, 0.3819], ["N", 0.1667, 0.6667, 0.3681], ["N", 0.3333, 1.0, 0.3681], ["N", 0.1667, 0.1667, 0.3681], ["N", 0.3333, 0.5, 0.3681], ["N", 0.5, 0.8333, 0.3681], ["N", 0.5, 0.3333, 0.3681], ["N", 0.6667, 0.6667, 0.3681], ["N", 0.8333, 1.0, 0.3681], ["N", 0.6667, 0.1667, 0.3681], ["N", 0.8333, 0.5, 0.3681], ["N", 0.0, 0.8333, 0.3681], ["N", 1.0, 0.3333, 0.3681], ["H", 0.3333, 1.0, 0.346], ["H", 0.1667, 0.1667, 0.346], ["H", 0.3333, 0.5, 0.346], ["H", 0.5, 0.8333, 0.346], ["H", 0.6667, 0.6667, 0.346], ["H", 0.6667, 0.1667, 0.346], ["H", 0.8333, 0.5, 0.346], ["H", 0.0, 0.8333, 0.346], ["H", 1.0, 0.3333, 0.346], ["Ga", 0.9971, 0.4954, 0.9993], ["Ga", 0.1658, 0.8321, 0.9992], ["Ga", 0.0019, 0.006, 0.9991], ["Ga", 0.1651, 0.3301, 0.9997], ["Ga", 0.3353, 0.6697, 0.9995], ["Ga", 0.3346, 0.1695, 0.0006], ["Ga", 0.5013, 0.5065, 0.9999], ["Ga", 0.6693, 0.8323, 0.0009], ["Ga", 0.5008, 0.0035, 0.0025], ["Ga", 0.6658, 0.3343, 0.0037], ["Ga", 0.8306, 0.6644, 0.0018], ["Ga", 0.8294, 0.1612, 0.998], ["N", 0.1645, 0.6642, 0.0129], ["N", 0.3308, 0.9988, 0.0143], ["N", 0.1699, 0.1664, 0.0146], ["N", 0.3306, 0.501, 0.0131], ["N", 0.5038, 0.8371, 0.0139], ["N", 0.5004, 0.3393, 0.0145], ["N", 0.6678, 0.6684, 0.0155], ["N", 0.8334, 0.9995, 0.014], ["N", 0.6685, 0.1677, 0.0148], ["N", 0.834, 0.499, 0.0153], ["N", 0.9999, 0.8351, 0.0122], ["N", 0.9958, 0.3283, 0.0128], ["Ga", 0.1662, 0.6661, 0.0555], ["Ga", 0.3323, 0.9998, 0.0563], ["Ga", 0.1672, 0.1666, 0.0562], ["Ga", 0.3327, 0.4999, 0.0555], ["Ga", 0.5008, 0.8336, 0.0562], ["Ga", 0.4995, 0.3346, 0.0564], ["Ga", 0.6666, 0.6668, 0.0568], ["Ga", 0.8335, 0.0002, 0.0558], ["Ga", 0.6679, 0.1666, 0.0567], ["Ga", 0.8341, 0.5001, 0.0568], ["Ga", 0.0004, 0.8344, 0.0554], ["Ga", 0.999, 0.3323, 0.0553], ["N", 0.0, 0.5, 0.07], ["N", 0.1667, 0.8333, 0.07], ["N", 0.0, 0.0, 0.07], ["N", 0.1667, 0.3333, 0.07], ["N", 0.3333, 0.6667, 0.07], ["N", 0.3333, 0.1667, 0.07], ["N", 0.5, 0.5, 0.07], ["N", 0.6667, 0.8333, 0.07], ["N", 0.5, 0.0, 0.07], ["N", 0.6667, 0.3333, 0.07], ["N", 0.8333, 0.6667, 0.07], ["N", 0.8333, 0.1667, 0.07], ["Ga", 0.0, 0.5, 0.1123], ["Ga", 0.1667, 0.8333, 0.1123], ["Ga", 0.0, 0.0, 0.1123], ["Ga", 0.1667, 0.3333, 0.1123], ["Ga", 0.3333, 0.6667, 0.1123], ["Ga", 0.3333, 0.1667, 0.1123], ["Ga", 0.5, 0.5, 0.1123], ["Ga", 0.6667, 0.8333, 0.1123], ["Ga", 0.5, 0.0, 0.1123], ["Ga", 0.6667, 0.3333, 0.1123], ["Ga", 0.8333, 0.6667, 0.1123], ["Ga", 0.8333, 0.1667, 0.1123], ["N", 0.1667, 0.6667, 0.1261], ["N", 0.3333, 1.0, 0.1261], ["N", 0.1667, 0.1667, 0.1261], ["N", 0.3333, 0.5, 0.1261], ["N", 0.5, 0.8333, 0.1261], ["N", 0.5, 0.3333, 0.1261], ["N", 0.6667, 0.6667, 0.1261], ["N", 0.8333, 1.0, 0.1261], ["N", 0.6667, 0.1667, 0.1261], ["N", 0.8333, 0.5, 0.1261], ["N", 0.0, 0.8333, 0.1261], ["N", 1.0, 0.3333, 0.1261], ["Ga", 0.1667, 0.6667, 0.1684], ["Ga", 0.3333, 1.0, 0.1684], ["Ga", 0.1667, 0.1667, 0.1684], ["Ga", 0.3333, 0.5, 0.1684], ["Ga", 0.5, 0.8333, 0.1684], ["Ga", 0.5, 0.3333, 0.1684], ["Ga", 0.6667, 0.6667, 0.1684], ["Ga", 0.8333, 1.0, 0.1684], ["Ga", 0.6667, 0.1667, 0.1684], ["Ga", 0.8333, 0.5, 0.1684], ["Ga", 0.0, 0.8333, 0.1684], ["Ga", 1.0, 0.3333, 0.1684], ["N", 0.0, 0.5, 0.1822], ["N", 0.1667, 0.8333, 0.1822], ["N", 0.0, 0.0, 0.1822], ["N", 0.1667, 0.3333, 0.1822], ["N", 0.3333, 0.6667, 0.1822], ["N", 0.3333, 0.1667, 0.1822], ["N", 0.5, 0.5, 0.1822], ["N", 0.6667, 0.8333, 0.1822], ["N", 0.5, 0.0, 0.1822], ["N", 0.6667, 0.3333, 0.1822], ["N", 0.8333, 0.6667, 0.1822], ["N", 0.8333, 0.1667, 0.1822], ["Ga", 0.0, 0.5, 0.2245], ["Ga", 0.1667, 0.8333, 0.2245], ["Ga", 0.0, 0.0, 0.2245], ["Ga", 0.1667, 0.3333, 0.2245], ["Ga", 0.3333, 0.6667, 0.2245], ["Ga", 0.3333, 0.1667, 0.2245], ["Ga", 0.5, 0.5, 0.2245], ["Ga", 0.6667, 0.8333, 0.2245], ["Ga", 0.5, 0.0, 0.2245], ["Ga", 0.6667, 0.3333, 0.2245], ["Ga", 0.8333, 0.6667, 0.2245], ["Ga", 0.8333, 0.1667, 0.2245], ["N", 0.1667, 0.6667, 0.2384], ["N", 0.3333, 1.0, 0.2384], ["N", 0.1667, 0.1667, 0.2384], ["N", 0.3333, 0.5, 0.2384], ["N", 0.5, 0.8333, 0.2384], ["N", 0.5, 0.3333, 0.2384], ["N", 0.6667, 0.6667, 0.2384], ["N", 0.8333, 1.0, 0.2384], ["N", 0.6667, 0.1667, 0.2384], ["N", 0.8333, 0.5, 0.2384], ["N", 0.0, 0.8333, 0.2384], ["N", 1.0, 0.3333, 0.2384], ["H", 0.3333, 1.0, 0.2604], ["H", 0.1667, 0.1667, 0.2604], ["H", 0.3333, 0.5, 0.2604], ["H", 0.5, 0.8333, 0.2604], ["H", 0.6667, 0.6667, 0.2604], ["H", 0.6667, 0.1667, 0.2604], ["H", 0.8333, 0.5, 0.2604], ["H", 0.0, 0.8333, 0.2604], ["H", 1.0, 0.3333, 0.2604], ["B", 0.1005, 0.0731, 0.9008], ["Ti", 0.548, 0.7901, 0.8159], ["O", 0.9235, 0.5578, 0.7501], ["O", 0.226, 0.1149, 0.6966], ["B", 0.0978, 0.5617, 0.8223], ["Ti", 0.0829, 0.4214, 0.6692], ["O", 0.5171, 0.5569, 0.9621], ["O", 0.3499, 0.519, 0.7638], ["O", 0.7954, 0.613, 0.9636], ["Ti", 0.5122, 0.1784, 0.6661], ["O", 0.0483, 0.0823, 0.7605], ["Ti", 0.7074, 0.5988, 0.8935], ["O", 0.514, 0.7205, 0.7377], ["O", 0.0663, 0.943, 0.911], ["O", 0.9561, 0.1508, 0.8375], ["O", 0.2109, 0.295, 0.7226], ["O", 0.8252, 0.1169, 0.7423], ["O", 0.4957, 0.0489, 0.9619], ["Ti", 0.7931, 0.0486, 0.8581], ["O", 0.5626, 0.9191, 0.9212], ["B", 0.4238, 0.6599, 0.7605], ["O", 0.9415, 0.2996, 0.6922], ["O", 0.8786, 0.7506, 0.8856], ["O", 0.8213, 0.5405, 0.6927], ["O", 0.6228, 0.3842, 0.7664], ["O", 0.2549, 0.5552, 0.6818], ["O", 0.0862, 0.8562, 0.7647], ["O", 0.5226, 0.4854, 0.6448], ["O", 0.0023, 0.8378, 0.6896], ["Ti", 0.6814, 0.7801, 0.7199], ["O", 0.1239, 0.3273, 0.6444], ["O", 0.0997, 0.6665, 0.8065], ["O", 0.6502, 0.3277, 0.6453], ["O", 0.157, 0.2853, 0.8036], ["B", 0.6072, 0.6722, 0.9478], ["O", 0.0076, 0.0451, 0.9606], ["O", 0.6878, 0.8769, 0.8422], ["O", 0.0066, 0.0775, 0.7106], ["O", 0.6892, 0.6068, 0.7397], ["Ti", 0.3995, 0.8695, 0.9398], ["O", 0.7933, 0.1404, 0.7919], ["O", 0.9531, 0.4731, 0.9605], ["B", 0.9573, 0.0199, 0.7374], ["O", 0.0306, 0.0195, 0.6443], ["O", 0.7831, 0.1058, 0.9596], ["Ti", 0.9903, 0.6851, 0.7795], ["O", 0.2575, 0.8141, 0.9136], ["O", 0.7483, 0.4747, 0.9089], ["O", 0.6869, 0.9242, 0.6972], ["O", 0.4308, 0.6197, 0.8357], ["Ti", 0.4258, 0.928, 0.7711], ["B", 0.2774, 0.7824, 0.7119], ["B", 0.15, 0.7885, 0.9322], ["O", 0.5827, 0.5011, 0.8657], ["O", 0.1238, 0.0993, 0.8723], ["B", 0.7405, 0.0993, 0.7653], ["O", 0.993, 0.4267, 0.8194], ["O", 0.0148, 0.5213, 0.6485], ["O", 0.6112, 0.1083, 0.688], ["O", 0.5215, 0.4528, 0.8054], ["Ti", 0.4826, 0.265, 0.7915], ["O", 0.3753, 0.7983, 0.6909], ["O", 0.1366, 0.8249, 0.6478], ["Ti", 0.7382, 0.9758, 0.9327], ["O", 0.6864, 0.8191, 0.644], ["O", 0.6758, 0.6784, 0.6845], ["Ti", 0.9813, 0.2766, 0.8009], ["O", 0.5389, 0.326, 0.6917], ["O", 0.8384, 0.8907, 0.7401], ["O", 0.6762, 0.1139, 0.8488], ["O", 0.6308, 0.7288, 0.7914], ["O", 0.2075, 0.5966, 0.8411], ["O", 0.3193, 0.8449, 0.7378], ["Ti", 0.1744, 0.0359, 0.7786], ["B", 0.9851, 0.8055, 0.9049], ["O", 0.1938, 0.8376, 0.9597], ["Ti", 0.6231, 0.9657, 0.6636], ["B", 0.7238, 0.7324, 0.6573], ["Ti", 0.0042, 0.6873, 0.6787], ["O", 0.2615, 0.412, 0.8541], ["O", 0.3176, 0.2343, 0.7719], ["B", 0.5061, 0.1821, 0.9598], ["O", 0.8272, 0.6479, 0.7965], ["O", 0.352, 0.2464, 0.8346], ["B", 0.5917, 0.0916, 0.825], ["O", 0.3396, 0.1296, 0.6468], ["O", 0.1381, 0.7028, 0.7035], ["Ti", 0.7586, 0.4717, 0.7328], ["O", 0.1555, 0.2993, 0.9615], ["O", 0.3588, 0.0436, 0.7814], ["O", 0.3702, 0.7284, 0.9617], ["O", 0.3903, 0.1908, 0.962], ["Ti", 0.1485, 0.1705, 0.8365], ["O", 0.4972, 0.014, 0.6436], ["O", 0.4106, 0.7464, 0.7811], ["Ti", 0.1364, 0.9867, 0.6669], ["Ti", 0.4386, 0.4314, 0.8413], ["Ti", 0.21, 0.334, 0.7615], ["B", 0.0962, 0.1738, 0.948], ["Ti", 0.7821, 0.1843, 0.7104], ["O", 0.6421, 0.302, 0.9619], ["Ti", 0.661, 0.5853, 0.7798], ["O", 0.014, 0.719, 0.9221], ["O", 0.1232, 0.1783, 0.9189], ["O", 0.573, 0.1966, 0.8145], ["Ti", 0.6404, 0.4782, 0.6704], ["O", 0.5188, 0.9555, 0.8129], ["O", 0.3988, 0.7224, 0.6454], ["B", 0.1517, 0.1676, 0.7099], ["O", 0.7692, 0.0906, 0.644], ["O", 0.7404, 0.3011, 0.7274], ["O", 0.8212, 0.0327, 0.8972], ["O", 0.1162, 0.0197, 0.815], ["B", 0.2903, 0.5402, 0.8443], ["O", 0.6796, 0.81, 0.9601], ["O", 0.5996, 0.039, 0.7586], ["O", 0.8028, 0.6772, 0.6449], ["B", 0.3392, 0.6869, 0.6721], ["O", 0.0503, 0.3467, 0.7652], ["O", 0.6345, 0.6716, 0.9189], ["Ti", 0.8059, 0.4779, 0.9459]]}, "definitions": "The barrier for holes is the channel's valence edge less the insulator's, and that for electrons is the insulator's conduction edge less the channel's. By our own rule, the glass's valence edge passes over one filled level for every 20 anions, which in oxides usually puts it 0.2 to 0.7 eV under the highest, and with nitrogen can put it further. Its conduction edge passes over up to as many empty levels that are spread over fewer than ten atoms.", "run_times": ["r²SCAN and HSE06 on the channel's crystal (4 atoms): 11 s on 16 vCPUs (Intel Xeon).", "melt, quench and vibrations of the glass with PET-MAD, 6 runs (112 atoms): 1,179 to 2,327 s each on 4 vCPUs (AMD EPYC, Intel Xeon).", "r²SCAN relaxation of the glass in the DFT code, 6 runs (112 atoms): 218 to 705 s each on 16 vCPUs (AMD EPYC, Intel Xeon).", "levels of the glass in the DFT code, once with HSE06 and twice with dielectric-dependent PBE0, 6 runs (112 atoms): 315 to 599 s each on 16 vCPUs (AMD EPYC).", "melt and quench of the insulator on the channel with PET-MAD, 10 runs (289 atoms): 810 to 5,289 s each on 16 vCPUs (AMD EPYC, Intel Xeon).", "r²SCAN relaxation of the stack in the DFT code, 10 runs (379 atoms): 434 to 1,905 s each on 16 vCPUs (Intel Xeon)."]}